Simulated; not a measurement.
{"formula": "MgMn2O4", "space_group": "I4_1/amd", "property": "electric field gradients and quadrupole couplings", "method": {"name": "r²SCAN+U (U = 1.7 eV on Mn)", "program": "dft", "known_error": "In our tests on 74 crystals, none a known magnet or with a U, 83 quadrupole couplings lay typically 10% from the measured ones, but small ones can be far off, and in four salts with nearly degenerate d orbitals Fe's Mössbauer splittings were mostly 1.6 to 3 times too large."}, "notes": ["The gradients are for atoms at rest. Vzz is the tensor's principal value of largest size. A coupling is the size of eQVzz/h, for the isotope's tabulated quadrupole moment Q (Stone, IAEA, INDC(NDS)-0833, 2021).", "The gradients are those of the magnetic state, whose order, uneven filling of the orbitals or slight distortion can give a site a gradient or an asymmetry that the structure's symmetry forbids. Where it makes a site's atoms differ, the largest is given. An NQR line leaves out the hyperfine field of that order, which would split it.", "The remaining notes are on the crystal's structure and ground state.", "In our tests on oxides, the gap in r²SCAN with a U missed measured ones by 0.5 eV on average, and was about as often too wide as too narrow.", "r²SCAN+U can choose the wrong magnetic order, or give one to a crystal that really has none."], "caution": "Some of these results are doubtful; see the notes after them.", "values": {"sites": {"Mg": {"Vzz_1e21_V_per_m2": -0.52, "asymmetry": 0.23, "isotope": "25Mg", "quadrupole_coupling_size_MHz": 2.51, "highest_NQR_line_MHz": 0.745}, "Mn": {"Vzz_1e21_V_per_m2": 1.68, "asymmetry": 0.88, "Vzz_axis": "at right angles to c", "isotope": "55Mn", "quadrupole_coupling_size_MHz": 13.4, "highest_NQR_line_MHz": 3.61}, "O": {"Vzz_1e21_V_per_m2": -2.79, "asymmetry": 0.65, "isotope": "17O", "quadrupole_coupling_size_MHz": 1.73, "highest_NQR_line_MHz": 0.484}}}, "structure": {"origin_choice": 2, "cell": {"a": 5.727, "c": 9.333}, "sites": [["Mg", "4a", 0, 0.75, 0.125], ["Mn", "8d", 0, 0, 0.5], ["O", "16h", 0, 0.0242, 0.2538]], "relaxed_in": "r²SCAN+U (U = 1.7 eV on Mn)", "starting_structure": "a measured one from the Crystallography Open Database"}, "ground_state": {"method": "r²SCAN+U", "program": "dft", "energy_above_hull_meV_per_atom": 0, "magnetic_order": "antiferromagnetic"}, "notes_on_the_results": {"notes": ["By Löwdin's projections, Mn's d orbitals hold 5.05 electrons, and dxy + dx²−y² − (dxz + dyz)/2 − dz² is +0.21, with z along the axis of Vzz. These counts move charge from anions to cations, so they compare only between sites with like neighbours, and to about 0.03 electron. A positive imbalance makes Vzz more positive, but uneven p orbitals, which aren't counted, often outweigh it.", "Where the asymmetry is near 1, Vzz's sign and axis say little.", "The remaining notes are on the crystal's structure and ground state.", "In its magnetic order, a distortion strains the crystal by up to 0.4%, which is averaged out in the structure that is given.", "The electrons with a U may settle in several states, and this is the lowest that a search found in this cell."]}, "run_times": {"this_property": ["r²SCAN+U single point with electric field gradients (14 atoms, 245 k-points, spin-polarised): 17 s on 16 vCPUs (Intel Xeon).", "r²SCAN+U single point (14 atoms, 245 k-points, spin-polarised): 22 s on 16 vCPUs (AMD EPYC).", "Together these used 10 vCPU-minutes."]}}